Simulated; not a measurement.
{"material": "amorphous Si₆₁La₃₉ oxide", "nominal_atomic_percent": {"La": 13.9, "O": 64.35, "Si": 21.75}, "how_its_cells_were_made": "The learned potential PET-MAD-S 1.6 cooled 6 melts of about 101 atoms (starting temperature 3700 to 4300 K) at 81 to 96 K/ps, with its pressure corrected to DFT's, to 45% of their starting temperature, and then to 300 K in a few ps. VASP, in r²SCAN+rVV10 without spin, then relaxed each glass's atoms and volume at 0 K. Springs kept the hot anions from pairing. So fast a quench leaves more disorder than a real glass has, and the composition may really crystallise or unmix.", "cell": "Number 4 of 6. One cell's values scatter about the glass's.", "atoms_in_the_cell": {"La": 14, "O": 65, "Si": 22}, "structure": {"method": "A learned potential's quench, last relaxed in r²SCAN+rVV10 by our DFT code.", "cubic_cell_side_angstrom": 11.303, "positions_angstrom": {"La": [[5.36, 1.9, 0.28], [5.11, 5.05, 5.91], [1.73, 2.59, 2.0], [4.82, 10.95, 3.73], [2.16, 5.78, 9.87], [0.08, 9.3, 8.88], [4.65, 5.32, 1.65], [9.23, 0.1, 0.65], [9.03, 7.2, 0.08], [3.84, 10.52, 9.18], [8.86, 3.6, 5.5], [9.12, 7.73, 5.25], [1.28, 5.5, 4.96], [11.19, 0.67, 5.17]], "O": [[1.75, 2.08, 4.65], [8.19, 4.67, 10.65], [6.96, 11.19, 5.53], [7.01, 11.02, 0.08], [1.51, 9.64, 1.47], [2.56, 8.74, 6.43], [3.92, 1.61, 9.57], [8.79, 9.01, 9.83], [4.45, 10.87, 0.17], [10.97, 6.25, 2.4], [7.52, 4.23, 7.99], [1.06, 1.39, 0.22], [7.37, 1.84, 7.21], [0.72, 2.09, 9.01], [3.67, 3.41, 1.01], [4.3, 6.4, 10.76], [8.63, 9.05, 1.47], [4.72, 9.09, 4.98], [6.69, 6.83, 0.46], [2.87, 0.33, 2.58], [0.86, 4.86, 0.38], [6.5, 3.94, 1.19], [5.74, 1.69, 2.85], [6.89, 8.82, 7.79], [10.58, 0.06, 10.1], [1.65, 11.06, 9.34], [1.95, 7.11, 1.14], [9.5, 5.85, 8.87], [0.58, 7.0, 8.31], [1.67, 9.99, 4.19], [5.92, 9.34, 1.83], [0.4, 4.52, 8.22], [9.05, 4.8, 1.59], [8.56, 2.29, 0.78], [5.56, 8.81, 10.47], [11.18, 8.21, 11.21], [3.09, 4.08, 8.84], [7.01, 6.51, 6.45], [0.2, 0.33, 2.75], [10.74, 2.56, 6.67], [6.68, 2.49, 9.78], [6.33, 6.67, 9.1], [2.24, 8.58, 10.28], [5.13, 3.17, 7.68], [7.56, 10.81, 3.07], [8.25, 10.88, 7.9], [9.49, 8.56, 7.43], [3.5, 6.66, 5.07], [0.45, 10.12, 6.52], [5.52, 11.27, 7.76], [7.42, 8.18, 3.73], [6.65, 3.34, 4.95], [10.8, 3.88, 3.59], [10.37, 5.68, 6.35], [9.41, 10.17, 4.85], [2.03, 5.11, 2.76], [4.7, 7.48, 7.2], [2.9, 1.87, 7.16], [2.94, 4.1, 5.85], [0.46, 7.77, 5.06], [4.37, 1.96, 4.97], [8.95, 1.39, 4.53], [9.64, 3.18, 8.99], [8.92, 5.59, 4.07], [4.73, 4.2, 3.67]], "Si": [[8.26, 11.23, 4.51], [8.67, 4.45, 9.15], [5.47, 2.78, 3.98], [6.95, 0.24, 7.15], [1.23, 9.11, 5.53], [6.3, 7.35, 7.61], [8.04, 3.8, 0.75], [2.94, 2.49, 5.64], [5.7, 7.15, 10.54], [1.09, 5.81, 1.65], [8.36, 9.3, 8.31], [6.63, 2.83, 8.26], [10.83, 5.88, 7.87], [3.91, 8.04, 5.83], [11.05, 3.01, 8.18], [1.41, 8.47, 0.36], [1.53, 10.72, 2.68], [5.79, 10.0, 0.31], [3.67, 2.66, 8.4], [0.71, 0.85, 10.07], [7.44, 9.21, 2.55], [9.92, 5.06, 2.93]]}}, "density": {"method": "The volume that VASP's r²SCAN+rVV10 gave after the learned potential's quench.", "known_error": "It was 4% from the measured density (root mean square) in 45 oxide glasses and dense films.", "g_per_cm3": 4.14}, "thermal_conductivity": {"method": "Calculated by the harmonic theory of Allen and Feldman, in r²SCAN+rVV10 without spin, by our plane-wave PAW DFT code. That relaxed the cell's atoms again at its volume, to 0.003 eV/Å, and found its force constants by perturbation theory, at 500 eV and Γ. They were interpolated to 4×4×4 wavevectors, with the long-ranged forces of the Born charges. A mode's diffusivity sums its couplings to the others by the heat flux, and we gave that sum's delta function a Gaussian's standard deviation of 1.2 meV, which is four spacings of the lower half of the modes. The modes have Bose–Einstein statistics, and the structure is frozen at every temperature. Anharmonicity, the long free paths of sound waves, any electrons' heat and a film's interfaces are left out.", "known_error": "It usually reads low, and it failed its check on films. For about 55 bulk oxide glasses at room temperature, it gave a median 0.8 of the measured value, and 0.65 to 1.1 for eight in ten. About a quarter of those were measured as diffusivities, which we multiplied by our own heat capacities. For 19 oxide and nitride films the median was 0.8 too, but that range was 0.5 to 1.6, and it predicted the changes between one laboratory's films no better than assuming none. In–Zn and In–Ga–Zn oxides read 0.45 to 0.75, and no oxide of Hf or Zr could be checked. Other temperatures are nearly unchecked, and the cold values can be much lower still, as Si₃N₄'s was at 100 K.", "cautions": ["Some of these results are doubtful; see the notes after them."], "at_300_k_w_per_m_k": 0.623, "along_x_y_and_z_at_300_k_w_per_m_k": [0.58, 0.637, 0.651], "by_temperature_w_per_m_k": {"100 K": 0.352, "150 K": 0.458, "200 K": 0.531, "250 K": 0.583, "300 K": 0.623, "400 K": 0.677, "500 K": 0.711, "600 K": 0.733}, "notes_on_the_results": {"cautions": ["In this cell, some interpolated modes away from Γ are imaginary, and are left out."]}}, "dielectric_response": {"method": "Perturbation theory in r²SCAN+rVV10 by our DFT code, on a shifted 2×2×2 mesh, with the ions' part from the harmonic modes at Γ. One soft mode can dominate that part in a cell.", "known_error": "These weren't themselves checked against measurements. In 356 oxide cells both constants were a median 2% above those of a method in VASP, whose static constant erred by about 25% against measured oxides. That one was 1.6 to 1.8 times too high for five of nine films with much La or Zr, and only 0.4 to 0.6 of the four highest measured constants, those of Nb₂O₅, SrTa₂O₆, LaLuO₃ and a bismuth borate.", "electronic_dielectric_constant": 3.02, "static_dielectric_constant": 12.6, "mean_born_charges_e": {"La": 4.02, "O": -1.95, "Si": 3.21}}, "run_times": ["r²SCAN+rVV10 relaxation, perturbation theory with a field and Allen–Feldman sums in our DFT code (101 atoms): 566 s on 16 vCPUs (AMD EPYC)."]}